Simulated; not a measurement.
{"formula": "Ba3Ga2Se6", "space_group": "C2/c", "property": "relaxed structure and formation energy", "method": {"name": "r²SCAN+rVV10", "program": "dft"}, "notes": ["A learned potential took the relaxation's first steps, and DFT finished it. No distortion of lower symmetry was looked for, except any that an order of spins or orbitals brings, so the crystal may be unstable against one.", "The hull is built from a list of measured and predicted phases of these elements, in the same method. Most of those were relaxed by a learned potential and then loosely by DFT, which in a few left the potential's cell as it was.", "A label such as Ba1 counts that element's sites, in the structure's order.", "The formation energy is relative to bcc Ba, α-Ga and trigonal Se.", "Our list of phases has no other structure of this formula, so none was compared.", "The gap in r²SCAN+rVV10 is typically 20 to 30% too narrow, by our tests."], "values": {"formation_energy_eV_per_atom": -1.682, "energy_above_hull_meV_per_atom": 10, "cohesive_energy_eV_per_atom": 4.31, "band_gap_eV": 2.38, "gap_is_direct": true, "least_direct_gap_eV": 2.38, "density_g_per_cm3": 5.16, "volume_Å3_per_atom": 29.99, "magnetic_order": "none", "dimensions_of_bonding": 3, "is_polar": false, "nearest_neighbours_Å": {"Ga–Se": 2.37, "Ba–Se": 3.23}, "neighbours": {"Ba1": "8 Se at 3.24 to 3.54 Å", "Ba2": "8 Se (7 at 3.23 to 3.54 and 1 at 4.20 Å) and 2 Ga at 3.91 and 3.99 Å [1 more Se at 4.56 Å]", "Ga": "4 Se (2 at 2.37, 1 at 2.43 and 1 at 2.49 Å) [GaSe₄ tetrahedron, angles 98 to 118°]", "Se1": "1 Ga at 2.37 Å and 4 Ba at 3.23 to 3.33 Å", "Se2": "1 Ga at 2.37 Å and 4 Ba at 3.30 to 3.40 Å", "Se3": "2 Ga at 2.43 and 2.49 Å (82° apart) and 4 Ba (1 at 3.50, 2 at 3.54 and 1 at 4.20 Å)"}, "shortest_distances_of_other_pairs_Å": {"Ga–Ga": 3.22, "Ba–Ga": 3.84}, "lowest_mixture_of_other_formulas": [{"formula": "Ba2Ga2Se5", "space_group": "Pbca", "share_of_atoms": 0.545, "formation_energy_eV_per_atom": -1.531, "structure_is_by_analogy": true}, {"formula": "Ba5Ga2Se8", "space_group": "Cmce", "share_of_atoms": 0.455, "formation_energy_eV_per_atom": -1.884, "structure_is_from": "the Materials Project"}], "energy_above_that_mixture_meV_per_atom": 10}, "structure": {"cell": {"a": 9.421, "b": 14.909, "c": 9.4, "beta": 91.62}, "sites": [["Ba", "4e", 0, 0.0368, 0.25], ["Ba", "8f", 0.0918, 0.3594, 0.0126], ["Ga", "8f", 0.1829, 0.1608, 0.5669], ["Se", "8f", 0.0659, 0.1397, 0.9557], ["Se", "8f", 0.178, 0.4559, 0.3309], ["Se", "8f", 0.2242, 0.3075, 0.6732]], "relaxed_in": "r²SCAN+rVV10", "before_relaxation": {"source": "a guess, made by putting other elements into another crystal's structure, and relaxing or resizing it with learned potentials", "space_group": "C2/c", "cell": {"a": 9.482, "b": 14.989, "c": 9.526, "beta": 91.6}, "sites": [["Ba", "4e", 0, 0.0348, 0.25], ["Ba", "8f", 0.0946, 0.3612, 0.0111], ["Ga", "8f", 0.1835, 0.1622, 0.5669], ["Se", "8f", 0.0633, 0.1405, 0.9601], ["Se", "8f", 0.1793, 0.4531, 0.3282], ["Se", "8f", 0.2184, 0.3102, 0.6689]]}}, "notes_on_the_results": {"notes": ["Through its 8 Se, Ba1 shares faces with 2 Ba, edges with 6 Ba and 4 Ga, and corners with 6 Ba and 2 Ga. Through its 8 Se, Ba2 shares faces with 2 Ba, edges with 5 Ba and 3 Ga, and corners with 7 Ba and 5 Ga. Through its 4 Se, Ga shares edges with 5 Ba and 1 Ga, and corners with 6 Ba.", "The relaxed crystal is itself among the listed phases, one built by analogy with a form of Ba₃Ga₂S₆.", "No moments survive from a start with parallel spins.", "The band gap is direct, at Γ."], "on_the_method": {"known_error": "On compounds with a large volume per atom in our tests, it missed measured formation enthalpies by 0.06 eV per atom and volumes by 1.7% on average. Its competing phases and elements may have used any of our builds. Put on one zero, their energies agreed within 0.13 meV per atom in nine of ten, but about one magnetic run in fifty ended in another state."}}, "run_times": {"relaxation_and_ground_state": ["The learned potential PET-MAD, first guess at the structure, which DFT may not use (22 atoms): 10 s on 4 vCPUs (AMD EPYC).", "r²SCAN+rVV10 single point, 2 runs (22 atoms): 14 s (16 k-points, spin-polarised) and 17 s (63 k-points) on 16 vCPUs (AMD EPYC).", "r²SCAN+rVV10 relaxation (22 atoms, 16 k-points, 5 steps): 16 s on 16 vCPUs (AMD EPYC).", "r²SCAN+rVV10 single point with band energies, 2 runs (22 atoms, 16 k-points): 12 s (bands at 5 k-points) and 24 s (bands at 51 k-points) on 16 vCPUs (AMD EPYC).", "Together these used 23 vCPU-minutes."]}}